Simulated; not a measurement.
{"formula": "ReCl6", "space_group": "R-3", "property": "relaxed structure and formation energy", "method": {"name": "r²SCAN+rVV10", "program": "dft", "known_error": "On crystals of molecules or chains in our tests, it missed measured formation enthalpies by 0.07 eV per atom and volumes by 3% on average. Its competing phases and elements may have used any of our builds. Put on one zero, their energies agreed within 0.13 meV per atom in nine of ten, but about one magnetic run in fifty ended in another state."}, "notes": ["A learned potential took the relaxation's first steps, and DFT finished it. No distortion of lower symmetry was looked for, except any that an order of spins or orbitals brings, so the crystal may be unstable against one.", "The values with spin–orbit coupling rest on a further run, with no atom moved and the spins started along c. All the others leave it out.", "The hull is built from a list of measured and predicted phases of these elements, in the same method. Most of those were relaxed by a learned potential and then loosely by DFT, which in a few left the potential's cell as it was.", "In our tests the cohesive energies of 22 transition metals missed by 0.4 eV per atom on average, and a compound carries its elements' errors in proportion.", "The states at the Fermi level are averaged over about 0.1 eV.", "The cohesive energy is relative to free atoms, and not to free molecules.", "The formation energy is relative to hcp Re and Cl₂ molecules.", "Our list of phases has no other structure of this formula, so none was compared.", "The crystal's molecules are separate and have unpaired electrons, so the run could miss a gap that needs those to stay on their own molecules, or the molecules to distort or pair up.", "Without a U, r²SCAN+rVV10 can turn an insulating oxide or halide with moments into a metal.", "The magnetic orders were compared without spin–orbit coupling, which is strong on Re, and can change which is lowest.", "r²SCAN+rVV10 can give a metal moments that are too large, or that the real one lacks, and can choose the wrong order."], "caution": "Some of these results are doubtful; see the notes after them.", "structure": {"cell": {"a": 5.942, "c": 16.279}, "sites": [["Re", "3a", 0, 0, 0], ["Cl", "18f", 0.0049, 0.3163, 0.0806]], "relaxed_in": "r²SCAN+rVV10", "before_relaxation": {"source": "a calculated one from the Materials Project", "space_group": "R-3", "cell": {"a": 6.096, "c": 16.656}, "sites": [["Re", "3a", 0, 0, 0], ["Cl", "18f", 0.007, 0.3101, 0.079]]}}, "values": {"formation_energy_eV_per_atom": -0.808, "energy_above_hull_meV_per_atom": 0, "cohesive_energy_eV_per_atom": 3.08, "band_gap_eV": 0.0, "states_at_fermi_level_per_eV_per_atom": 0.5, "unenhanced_sommerfeld_coefficient_mJ_per_K2_per_mol_of_atoms": 1.17, "density_g_per_cm3": 3.99, "volume_Å3_per_atom": 23.7, "magnetic_order": "ferromagnetic", "kind_of_order_is_decided_in_this_method": true, "net_moment_μB_per_formula_unit": 1.0, "formation_energy_with_spin_orbit_eV_per_atom": -0.804, "band_gap_with_spin_orbit_eV": 0.0, "states_at_fermi_level_with_spin_orbit_per_eV_per_atom": 0.48, "dimensions_of_bonding": 0, "is_polar": false, "nearest_neighbours_Å": {"Re–Cl": 2.28}, "neighbours": {"Re": "6 Cl at 2.28 Å [ReCl₆ octahedron]", "Cl": "1 Re at 2.28 Å"}, "lowest_mixture_of_other_formulas": [{"formula": "ReCl5", "space_group": "P2_1/c", "share_of_atoms": 0.857, "formation_energy_eV_per_atom": -0.857, "structure_is_from": "the Materials Project"}, {"formula": "Cl2", "space_group": "Cmce", "share_of_atoms": 0.143, "formation_energy_eV_per_atom": -0.207, "structure_is_from": "the Materials Project"}], "energy_above_that_mixture_meV_per_atom": -44}, "notes_on_the_results": {"notes": ["The strongest bonds, judged by their lengths, form separate ReCl₆ groups, and the shortest contact between those is Cl–Cl at 3.40 Å.", "The Re ions lie on a symmetry axis and, by a rough count from the net moment, may have their d level partly filled. Uniform strains that split it led to no clearly lower state, but no run started from a Jahn–Teller distortion that alternates from ion to ion. So r²SCAN+rVV10 could have missed a gap that needs such a distortion, or an order of the orbitals or charges."]}, "run_times": {"relaxation_and_ground_state": ["r²SCAN+rVV10 single point, 5 runs (7 atoms): from 6 s (196 k-points, light settings) to 11 s (200 k-points, spin-polarised, light settings) on 4 vCPUs (AMD EPYC), summing to 44 s.", "r²SCAN+rVV10 single point, 6 runs (spin-polarised, light settings): from 5 s (7 atoms, 5×5×5 k-mesh) to 12 s (14 atoms, 100 k-points) on 16 vCPUs (AMD EPYC), summing to 54 s.", "r²SCAN+rVV10 relaxation, 5 runs (spin-polarised): from 11 s (7 atoms, 784 k-points, 2 steps) to 43 s (28 atoms, 196 k-points, 4 steps) on 16 vCPUs (AMD EPYC), summing to 99 s.", "r²SCAN+rVV10 single point with band energies, 3 runs (7 atoms, 784 k-points, spin-polarised): from 15 s (bands at 41 k-points) to 17 s (bands at 246 k-points) on 16 vCPUs (AMD EPYC), summing to 48 s.", "r²SCAN+rVV10 single point with density of states (7 atoms, 5×5×5 k-mesh, 10×10×10 k-mesh for the density of states, spin-polarised): 10 s on 16 vCPUs (AMD EPYC).", "r²SCAN+rVV10+SOC single point with density of states (7 atoms, 5×5×5 k-mesh, 10×10×10 k-mesh for the density of states): 20 s on 16 vCPUs (AMD EPYC).", "Together these used 65 vCPU-minutes."]}}